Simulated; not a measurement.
{"formula": "GdAu2Si2", "space_group": "I4/mmm", "property": "plasma frequency and Fermi velocity", "method": {"name": "r²SCAN", "program": "The DFT code and BoltzTraP2 26.3.1", "known_error": "In our tests on 28 metals, its plasma frequencies missed the measured ones by 13% in the median and were mostly too high, most of all in the magnets Fe and FeSn, at 1.7 and 2.6 times the measured."}, "notes": ["BoltzTraP2 interpolated the bands from 314 irreducible k-points. The sums over the Fermi surface are at 300 K, without spin–orbit coupling, averaged over magnetic domains. The plasma frequency is Drude's, unscreened. All electrons are taken to have one mean free path λ, which isn't calculated. Correlations that make electrons heavier are left out.", "These are the figures of the magnetic order that is given, and can change much with that order.", "The remaining notes are on the crystal's structure and ground state.", "r²SCAN can choose the wrong magnetic order in a metal."], "structure": {"cell": {"a": 4.263, "c": 10.2}, "sites": [["Gd", "2a", 0, 0, 0], ["Au", "4d", 0, 0.5, 0.25], ["Si", "4e", 0, 0, 0.3872]], "relaxed_in": "r²SCAN", "starting_structure": "a measured one from the Crystallography Open Database"}, "values": {"plasma_frequency_eV": 4.4, "rms_fermi_velocity_1e5_m_per_s": 7.53, "resistivity_times_mean_free_path_1e-16_ohm_m2": 20.4, "lowest_plasma_frequency_eV": 4.16, "highest_plasma_frequency_eV": 4.51, "resistivity_times_mean_free_path_along_best_axis_1e-16_ohm_m2": 20.1, "resistivity_times_mean_free_path_along_worst_axis_1e-16_ohm_m2": 20.6}, "ground_state": {"method": "r²SCAN", "program": "dft", "energy_above_hull_meV_per_atom": 0, "magnetic_order": "antiferromagnetic"}, "notes_on_the_results": {"notes": ["The plasma frequency is 4.51 eV in the ab plane and 4.16 along c, with a root mean square of 4.40. On their own k-mesh, these sums have 0.24 states per eV and atom at the Fermi level.", "The resistivity times λ is 20.6 × 10⁻¹⁶ Ω m² in the ab plane and 20.1 along c, with a harmonic mean of 20.4."]}, "run_times": {"this_property": ["r²SCAN single point with band energies, 3 runs (10 atoms, 512 k-points, spin-polarised): from 31 s (bands at 134 k-points) to 43 s (bands at 320 k-points) on 16 vCPUs (AMD EPYC), summing to 1.9 min.", "BoltzTraP2, band interpolation and Boltzmann transport, 2 runs (10 atoms, 10 bands): 14 s (314 irreducible k-points) and 17 s (134 irreducible k-points) on 4 vCPUs (Intel Xeon).", "Together these used 32 vCPU-minutes."]}}